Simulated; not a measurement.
{"formula": "Ir2TaAl", "space_group": "P4/mmm", "property": "orbital make-up of the electronic states", "method": {"name": "r²SCAN, with Löwdin's projections of the states", "program": "our DFT code", "known_error": "In our tests on 61 crystals, our DFT code and VASP agreed within 0.05 eV on a centre and 1 point on a share nine times in ten, but another choice of orbitals often changes a share by 10 to 60% of itself, and typically moves a centre by 0.1 eV, or by 0.3 for an early metal's d and 0.7 for a metal's p."}, "notes": ["Our DFT code projects the states on free atoms' orbitals, made orthogonal by Löwdin's method, and our own script averages over energy, so counts and shares are approximate.", "A shell's centre is the mean energy of the middle 80% of its filled states, over all its element's atoms, and its marks are the means around their 10% and 90% points. Its count includes its share of the bonds, so a formally empty shell has one too.", "Energies are from the Fermi level, and states are counted down to −12 eV, or −17 for Ta 5d and Al 3p. A shell may have gaps between its marks, so its centre is a mean and needn't be a level. Weight in a distant band can pull a mark far out, and the centre too.", "Densities of states are of both spins, and are converged to about 5%, except beside narrow peaks and in dips. Those at the Fermi level are averaged over about 0.1 eV, so beside a steep edge they take in its tail.", "The rest of the states lies in shells that aren't named, such as most elements' outer s, or in no orbital, as between the atoms. Most metals' empty p shells aren't projected on, so their neighbours' counts and shares take in part of that weight.", "These states are calculated without spin–orbit coupling, which would split Ir 5d and Ta 5d."], "values": {"filled_shells": {"Ir 5d": {"electrons_per_atom": 8.0, "centre_eV": -3.4, "lower_mark_eV": -5.8, "upper_mark_eV": -1.3}, "Ta 5d": {"electrons_per_atom": 3.9, "centre_eV": -2.94, "lower_mark_eV": -5.7, "upper_mark_eV": -0.4}, "Al 3p": {"electrons_per_atom": 2.3, "centre_eV": -4.81, "lower_mark_eV": -8.5, "upper_mark_eV": -1.2}}, "states_at_the_fermi_level_per_eV_per_atom": 0.38, "mean_states_per_eV_per_atom_in_ranges_from_the_fermi_level": {"−1.5 to 0 eV": 0.61, "−0.3 to 0 eV": 0.47, "0 to 0.3 eV": 0.34, "0 to 1.5 eV": 0.29}, "shares_at_the_fermi_level_percent": {"Ta 5d": 49, "Ir 5d": 35, "Al 3p": 6, "the rest": 9}, "states_at_the_fermi_level_per_eV_per_atom_of_its_element": {"Ir 5d": 0.27, "Ta 5d": 0.75, "Al 3p": 0.098}}, "structure": {"cell": {"a": 2.895, "c": 6.976}, "sites": [["Ir", "2g", 0, 0, 0.2728], ["Ta", "1c", 0.5, 0.5, 0], ["Al", "1d", 0.5, 0.5, 0.5]], "relaxed_in": "r²SCAN", "starting_structure": "a calculated one from the Alexandria database"}, "ground_state": {"method": "r²SCAN", "program": "our DFT code", "energy_above_hull_meV_per_atom": 0, "magnetic_order": "none"}, "notes_on_the_results": {"notes": ["Within 1.5 eV of the Fermi level the density of states, per eV and atom and averaged over about 0.1 eV, is highest (0.74) at −1.25 eV. Within 1.5 eV of the Fermi level it is lowest (0.20) at +1.05 eV."]}, "run_times": {"this_property": ["Our DFT code, r²SCAN single point with density of states (4 atoms, 720 k-points, 5,290-point k-mesh for the density of states): 20 s on 4 vCPUs (AMD EPYC)."]}}